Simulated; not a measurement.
{"formula": "WMo3Te2Se6", "space_group": "P3m1", "property": "band gap under pressure", "method": {"name": "r²SCAN+rVV10, from cells of slightly less and more volume with the shape and atoms relaxed, at 0 K", "program": "dft", "known_error": "In our tests of r²SCAN on nine mostly stiff crystals without moments, the gap's dE/d ln V was on average 1.0 eV from the measured one and its dE/dP 7 meV per GPa, though a soft crystal's error per GPa can be many times that."}, "notes": ["Its molecules, chains or layers are only weakly bound to one another, so the modulus, and any slope per GPa, is rough.", "The slopes leave out spin–orbit coupling, which can change them.", "The remaining notes are on the crystal's structure and ground state.", "Without spin–orbit coupling, a narrow gap in r²SCAN+rVV10 of a compound of Sb, Te, Hg or Tl can be too wide as well as too narrow."], "caution": "Some of these results are doubtful; see the notes after them.", "values": {"gap_slope_with_pressure_meV_per_GPa": 19.7, "gap_slope_with_log_volume_eV": -0.74, "least_direct_gap_slope_with_log_volume_eV": -1.97, "hydrostatic_bulk_modulus_GPa": 37.8}, "structure": {"cell": {"a": 3.358, "c": 26.798}, "sites": [["W", "1a", 0, 0, 0], ["Mo", "1a", 0, 0, 0.4854], ["Mo", "1b", "1/3", "2/3", 0.243], ["Mo", "1b", "1/3", "2/3", 0.7423], ["Te", "1a", 0, 0, 0.6726], ["Te", "1a", 0, 0, 0.8119], ["Se", "1a", 0, 0, 0.1818], ["Se", "1a", 0, 0, 0.3042], ["Se", "1b", "1/3", "2/3", 0.0614], ["Se", "1b", "1/3", "2/3", 0.4243], ["Se", "1b", "1/3", "2/3", 0.5467], ["Se", "1b", "1/3", "2/3", 0.9386]], "relaxed_in": "r²SCAN+rVV10", "starting_structure": "a calculated one from the Alexandria database"}, "ground_state": {"method": "r²SCAN+rVV10", "program": "dft", "energy_above_hull_meV_per_atom": 25, "band_gap_eV": 0.63, "band_gap_with_spin_orbit_eV": 0.62, "magnetic_order": "none"}, "notes_on_the_results": {"notes": ["With 2% less and more volume (steps of 0.02 in ln V), and the shape and atoms relaxed, the pressure changes by +0.85 and −0.67 GPa, which is a bulk modulus of 37.8 GPa. Each 1% of volume changes a by 0.14% and c by 0.73%.", "The r²SCAN+rVV10 gap changes by +16 meV when squeezed and by −14 meV when stretched, so dE/d ln V is −0.74 eV and dE/dP is 19.7 meV per GPa.", "The least direct gap changes by +39 meV when squeezed and by −40 meV when stretched, so its dE/d ln V is −1.97 eV and its dE/dP is 52.2 meV per GPa.", "A slope of under 1 eV in the volume is within the method's error, so even its sign is unsure."]}, "run_times": {"this_property": ["r²SCAN+rVV10 relaxation in a fixed cell, 7 runs (12 atoms, 225 k-points): from 10 s (1 step) to 30 s (5 steps) on 16 vCPUs (AMD EPYC), summing to 2.1 min.", "r²SCAN+rVV10 single point with band energies, 3 runs (12 atoms, 144 k-points, bands at 28 k-points): 10 to 12 s each on 16 vCPUs (AMD EPYC), summing to 32 s.", "Together these used 42 vCPU-minutes."]}}